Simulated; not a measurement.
{"formula": "SnTe", "space_group": "Fm-3m", "property": "relaxed structure and ground state", "method": {"name": "vdW-DF-cx", "program": "VASP 6.6.1", "in_general": "The crystal is relaxed with density functional theory in VASP, a plane-wave PAW code, using vdW-DF-cx, a nonlocal van der Waals functional, with spin. DFT starts from a learned potential's guess (PET-MAD or PET-OMat) where that lies near the starting structure, and from the starting structure too where the guess goes far. A few collinear magnetic orders are tried wherever a moment survives, and the relaxation keeps the starting symmetry unless such an order lowers it. All this is at 0 K, for perfectly ordered crystals, without zero-point energy, spin–orbit coupling or a Hubbard U. VASP gives the energies, forces and stresses, and our own optimiser moves the atoms and the cell, with the stress corrected for the finite cutoff."}, "values": {"volume_Å3_per_atom": 31.43, "density_g_per_cm3": 6.51, "formation_energy_eV_per_atom": -0.284, "band_gap_eV": 0.0, "magnetic_order": "none"}, "structure": {"cell": {"a": 6.311}, "sites": [["Sn", "4a", 0, 0, 0], ["Te", "4b", 0.5, 0.5, 0.5]], "relaxed_in": "vdW-DF-cx", "starting_structure": "a measured one from the Crystallography Open Database", "before_relaxation": {"space_group": "Fm-3m", "cell": {"a": 6.32}, "sites": [["Sn", "4a", 0, 0, 0], ["Te", "4b", 0.5, 0.5, 0.5]]}}, "measured": ["Measured at an unlisted temperature: a = 6.320 Å (Russian Journal of Inorganic Chemistry 31, 729, 1986; COD 4031692). The relaxed volume is 0.4% smaller."], "notes_on_the_results": {"notes": ["Relaxed SnTe: space group Fm-3m, 2 atoms in the primitive cell, 31.43 Å³ per atom, 6.51 g/cm³", "Neighbours: Sn has 6 Te at 3.16 Å [SnTe₆ octahedron]. Te has 6 Sn at 3.16 Å.", "Formation energy: −0.284 eV per atom, from white Sn (space group I4_1/amd; vdW-DF-cx puts this form 56 meV per atom lower than grey Sn) and trigonal Te (space group P3_121).", "Magnetism: no moments survive from a start with parallel spins.", "Band gap (vdW-DF-cx): none, or under 0.05 eV, as the valence and conduction bands touch or nearly do. They are at most 0.03 eV apart, and the search goes no further. The density of states at the Fermi level, averaged over about 0.1 eV, is under 0.02 per eV per atom."]}, "run_times": {"this_calculation": ["VASP, vdW-DF-cx single point, 2 runs (2 atoms): 14 s (4×4×4 k-mesh, spin-polarised, light settings) and 17 s (7×7×7 k-mesh) on 16 vCPUs (AMD EPYC).", "The learned potential PET-OMat, finite-difference Hessian to precondition DFT's relaxation (2 atoms): 8 s on 4 vCPUs (AMD EPYC).", "VASP, vdW-DF-cx relaxation (2 atoms, 9×9×9 k-mesh, 3 steps): 44 s on 16 vCPUs (AMD EPYC).", "VASP, vdW-DF-cx single point with band energies (2 atoms, 7×7×7 k-mesh, bands at 338 k-points): 56 s on 16 vCPUs (AMD EPYC).", "Together these used 35 vCPU-minutes."]}}